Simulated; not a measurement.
{"formula": "Sc4Bi3Se", "space_group": "Cmmm", "property": "phonon-limited electrical resistivity", "method": {"name": "Harmonic phonons and their coupling to the electrons by linear response in PBEsol, with spin–orbit coupling, and then the Boltzmann equation, whose result our own script scales to the converged plasma energy", "program": "dft", "known_error": "In our tests on 16 heavy metals it gave 0.6 to 1.3 times the measured resistivities, and typically 0.85 times."}, "notes": ["The mesh of phonons stands for a supercell 12 Å wide. The electrons' smearing of 0.4 eV, with which the phonons were calculated, can hide a weak charge-density wave. For the sums over the Fermi surface, the phonons and their coupling were interpolated onto a much denser mesh.", "The resistivity that is given without an axis is the inverse of the conductivity's mean over directions, the mean free path is a mean too, and the plasma energy a root mean square.", "In our tests on 19 superconductors, which were without spin–orbit coupling, λ in PBEsol missed the value inferred from experiment by a factor of 1.4 on average.", "It's in PBEsol since we don't run r²SCAN's linear response with spin–orbit coupling."], "caution": "Some of these results are doubtful; see the notes after them.", "values": {"resistivity_300K_microohm_cm": 36, "resistivity_by_axis_300K_microohm_cm": {"a": 39, "b": 33, "c": 35}, "resistivity_rise_300K_percent_per_K": 0.36, "resistivity_77K_microohm_cm": 5.9, "resistivity_of_8nm_wire_along_best_of_three_axes_300K_microohm_cm": 50, "current_weighted_mean_free_path_300K_nm": 6.8, "drude_lifetime_300K_fs": 12, "electronic_thermal_conductivity_by_wiedemann_franz_300K_W_per_m_K": 21, "plasma_energy_eV": 3.3, "plasma_energy_by_axis_eV": {"a": 3.1, "b": 3.4, "c": 3.5}, "root_mean_square_fermi_speed_1e6_m_per_s": 0.5, "states_of_both_spins_at_fermi_level_per_eV_per_atom": 0.41, "electron_phonon_coupling_lambda": 0.3, "transport_electron_phonon_coupling": 0.35, "phonon_energy_below_which_half_of_the_transport_coupling_lies_meV": 17, "phonon_energy_below_which_half_of_the_resistivity_at_77K_lies_meV": 14}, "structure": {"cell": {"a": 8.296, "b": 11.714, "c": 4.135}, "sites": [["Sc", "4g", 0.2391, 0, 0], ["Sc", "4j", 0, 0.2432, 0.5], ["Bi", "2c", 0.5, 0, 0.5], ["Bi", "4e", 0.25, 0.25, 0], ["Se", "2d", 0, 0, 0.5]], "relaxed_in": "r²SCAN+rVV10", "starting_structure": "a calculated one from the Alexandria database"}, "ground_state": {"method": "r²SCAN+rVV10", "program": "dft", "energy_above_hull_meV_per_atom": 43, "magnetic_order": "none"}, "notes_on_the_results": {"notes": ["The values aren't for the structure given, but for the one to which it relaxes again in PBEsol without dispersion forces or spin–orbit coupling, where its volume is 2.2% smaller.", "In μΩ cm, the resistivity is 1207 times the transport coupling, λ_tr, over the square of the plasma energy in eV, times 0.96 for how fully 300 K excites the phonons, and times 0.97 for the rest: the current favours the states that scatter least, and the bands change within kT of the Fermi level. The rise with temperature and the value at 77 K are by Ziman's formula, which at 77 K lay 10 to 80% above the full Boltzmann equation in our tests.", "The wire is a square one along b, the best of three directions at right angles, whose walls scatter every electron diffusely. Wires in other directions may differ: in our two tests on cubic metals, they gave up to 7% more in NiAl, and about twice as much in ReO₃.", "The mean free path isn't scaled to the converged plasma energy, and its convergence with the mesh for the Fermi surface wasn't checked. With an eighth of the points on the mesh for the Fermi surface, the resistivity comes out within 1%, and the wire's differs by 1%. The full mesh's density of states is within 3% of the converged one. The phonons' own mesh wasn't refined. The phonons were calculated directly at none of the wavevectors that would double the primitive cell, so an instability there could be missed."]}, "run_times": {"this_property": ["PBEsol single point, 2 runs (8 atoms): 6 s (54 k-points) and 28 s (432 k-points) on 4 vCPUs (Intel Xeon).", "PBEsol relaxation (8 atoms, 224 k-points, 5 steps): 34 s on 4 vCPUs (Intel Xeon).", "PBEsol+SOC DFPT electron–phonon coupling with its ground state, Boltzmann resistivity and Eliashberg equations (8 atoms, 243 k-points, 9-point q-mesh, 4,608-point fine k- and q-mesh): 61 min on 60 vCPUs (Intel Xeon).", "Together these used 61 vCPU-hours."]}}